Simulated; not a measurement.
{"formula": "K2LiPuCl6", "space_group": "P2_1/c", "property": "refractive index and optical absorption", "method": {"name": "r²SCAN+rVV10 by independent particles, moved to HSE06's gap, without excitons, local fields, phonons or spin–orbit coupling", "program": "dft", "known_error": "We have no test on magnets, and in our tests on 54 other crystals with direct gaps over 1.2 eV, it missed the refractive index measured below the gap by 3% on average."}, "notes": ["Spin–orbit coupling, which is left out, splits a partly filled f shell, and may change the gap and this spectrum markedly.", "The onsets share the error of HSE06's gap. We have no test on such magnets, and in our tests on four magnetic dioxides of actinides HSE06 missed the measured gap by 0.3 eV on average.", "Coordinates of k are in the reciprocal axes of the conventional cell.", "The remaining notes are on the crystal's structure and ground state.", "A partly filled 5f shell has several states in r²SCAN, and a calculation can end in one that is up to 0.1 eV per atom above the lowest, with another gap and another ranking of the magnetic orders.", "r²SCAN puts the filled 5f levels of plutonium too high and the empty ones too low, so the real gap may be much wider than r²SCAN's, as it was by 1.5 to 2 eV in our tests of three dioxides.", "With spin–orbit coupling a gap in r²SCAN+rVV10 is usually too narrow, so it needn't be nearer the real one than the gap without.", "r²SCAN+rVV10 can choose the wrong magnetic order, or give one to a crystal that really has none."], "caution": "Some of these results are doubtful; see the notes after them.", "values": {"refractive_index_at_long_wavelengths": 1.64, "electronic_permittivity": 2.7, "refractive_index_at_589_nm": 1.66, "birefringence_at_long_wavelengths": 0.009, "birefringence_at_589_nm": 0.01, "abbe_number": 53, "onset_of_direct_absorption_at_1_per_μm_eV": 3.99, "onset_above_band_gap_eV": 0.33, "onset_of_direct_absorption_at_10_per_μm_eV": 6.21, "direct_absorption_at_589_nm_per_μm": 0, "efficiency_of_an_ideal_solar_cell_0.5_μm_thick_by_direct_absorption_percent": 0.1}, "structure": {"cell": {"a": 7.033, "b": 7.42, "c": 12.304, "beta": 124.24}, "sites": [["K", "4e", 0.2255, 0.0711, 0.7487], ["Li", "2a", 0, 0, 0], ["Pu", "2d", 0.5, 0, 0.5], ["Cl", "4e", 0.1405, 0.2033, 0.4514], ["Cl", "4e", 0.2558, 0.6946, 0.4553], ["Cl", "4e", 0.3302, 0.0208, 0.2398]], "relaxed_in": "r²SCAN+rVV10", "starting_structure": "a calculated one from the Alexandria database"}, "ground_state": {"method": "r²SCAN+rVV10", "program": "dft", "energy_above_hull_meV_per_atom": 42, "magnetic_order": "ferromagnetic", "kind_of_order_is_decided_in_this_method": false}, "notes_on_the_results": {"notes": ["Every transition is moved up by 2.54 eV, which makes the least direct gap 3.68 eV, as in HSE06. That is also its band gap, to within 0.02 eV.", "The transition across r²SCAN+rVV10's least direct gap, at the zone-boundary point k = (0.5, 0.5, −0.5), is forbidden or nearly so: its Kane energy 2|p|²/m is under 0.01 eV. No transition at that point up to 3.0 eV higher has a mean Kane energy of 1 eV.", "Direct absorption that is under 1 per μm, but can still matter in a thick piece, begins at the least direct gap of 3.68 eV.", "Some polarisation reaches 1 per μm at 3.97 eV, but from 4.33 to 5.94 eV none does, and only at 6.02 eV do they all. The first polarisation lies along b and the last along b, 0° apart. In between, the strongest absorption falls back to 0.00 per μm, at 4.79 eV.", "Up to 11 eV, the mean ε₂, smoothed by 0.1 eV, has peaks of 1.3 at 6.4 eV, 0.59 at 8.1 eV, 2.9 at 9.1 eV and 3.2 at 9.8 eV.", "The shift exceeds the gap that it corrects, so the strength of the absorption near the edge is uncertain. Where that absorption is strong, the index is uncertain too, even at long wavelengths. In a magnet one shift for all transitions is crude, and those within an ion's own shell, which colour many such crystals, are missing. With Pu, spin–orbit coupling could lower the edge by anything from almost nothing to about 1.2 eV, and no value from this spectrum is corrected for that. If p, d or f levels of Pu form a band edge, spin–orbit coupling mixes them, which can brighten a weak or forbidden transition, though not one that parity forbids, and can shrink the spread between polarisations. r²SCAN+rVV10 misplaces the f levels of Pu, so the transitions from or to them are unreliable.", "A weaker band lies below the main absorption, and the onset at 1 per μm may be either's.", "The remaining notes are on the crystal's structure and ground state.", "The ground state's moments on plutonium are the spins alone, without the orbital moments that spin–orbit coupling brings. The real moments on plutonium, and their order, may be quite different, or they may vanish.", "The magnetic order is undecided, since the lowest states are too close to rank with confidence."]}, "run_times": {"this_property": ["HSE06 single point with band energies (20 atoms, 18 k-points, bands at 7 k-points, spin-polarised): 21 min on 16 vCPUs (Intel Xeon).", "HSE06 single point with band energies (20 atoms, 18 k-points, bands at 7 k-points, spin-polarised): 11 min on 32 vCPUs (Intel Xeon).", "PBEsol+U single point, 2 runs (20 atoms, 4 k-points, spin-polarised): 22 s to 3.6 min each on 4 vCPUs (Intel Xeon).", "PBEsol+U search for the lowest filling of the orbitals (20 atoms, 4 k-points, spin-polarised, light settings): 4.5 min on 4 vCPUs (Intel Xeon).", "r²SCAN+rVV10 single point with independent-particle optics (20 atoms, 96 k-points, 120 empty bands, k·p interpolation between the k-points, spin-polarised): 20 min on 32 vCPUs (Intel Xeon).", "r²SCAN+rVV10 single point with independent-particle optics (20 atoms, 96 k-points, 1 k-point for the optics, 55 empty bands, spin-polarised): 14 min on 16 vCPUs (Intel Xeon).", "Together these used 26 vCPU-hours."]}}